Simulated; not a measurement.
{"formula": "Au2Al", "space_group": "Pnnm", "property": "Mössbauer parameters", "of": {"nucleus": "197Au"}, "method": {"name": "r²SCAN", "program": "dft", "known_error": "Those of linear gold(I) were 11 to 38% too small, and those of square-planar gold(III) up to 1.9 mm/s off, most of all where the measured one is near zero."}, "notes": ["Spin–orbit coupling is left out, which can move the gradients at and beside Au. In our tests it moved some heavy elements' by next to nothing, and Bi's in Bi₂Se₃ by over half.", "Where the asymmetry is near 1, the signs and Vzz's axis say little."], "caution": "Some of these results are doubtful; see the notes after them.", "structure": {"cell": {"a": 8.924, "b": 17.114, "c": 3.225}, "sites": [["Au", "4g", 0.3264, 0.4046, 0], ["Au", "4g", 0.3306, 0.7871, 0], ["Au", "4g", 0.3446, 0.0143, 0], ["Au", "4g", 0.3615, 0.1863, 0], ["Au", "4g", 0.3652, 0.6068, 0], ["Al", "2a", 0, 0, 0], ["Al", "4g", 0.0218, 0.7981, 0], ["Al", "4g", 0.0296, 0.4015, 0]], "relaxed_in": "r²SCAN", "starting_structure": "a calculated one from the Materials Project"}, "values": {"sites": {"Au1": {"isomer_shift_mm_per_s": null, "quadrupole_splitting_mm_per_s": -1.88, "Vzz_1e21_V_per_m2": -17.5, "asymmetry": 0.28, "Vzz_axis": "along its bonds to Al and Au"}, "Au2": {"isomer_shift_mm_per_s": null, "quadrupole_splitting_mm_per_s": -1.67, "Vzz_1e21_V_per_m2": -15.0, "asymmetry": 0.55, "Vzz_axis": "towards a neighbouring Au"}, "Au3": {"isomer_shift_mm_per_s": null, "quadrupole_splitting_mm_per_s": 1.3, "Vzz_1e21_V_per_m2": 10.7, "asymmetry": 0.97}, "Au4": {"isomer_shift_mm_per_s": null, "quadrupole_splitting_mm_per_s": -1.37, "Vzz_1e21_V_per_m2": -12.3, "asymmetry": 0.59, "Vzz_axis": "towards a neighbouring Au"}, "Au5": {"isomer_shift_mm_per_s": null, "quadrupole_splitting_mm_per_s": -1.53, "Vzz_1e21_V_per_m2": -14.4, "asymmetry": 0.02, "Vzz_axis": "towards a neighbouring Au"}}}, "ground_state": {"method": "r²SCAN", "program": "dft", "energy_above_hull_meV_per_atom": 9, "magnetic_order": "none"}, "notes_on_the_results": {"notes": ["The parameters are for atoms at rest. Velocities are for the γ ray of 77.3 keV. The splitting has the sign of eQVzz, for the ground level's tabulated quadrupole moment Q of +547 mb (Stone, IAEA, INDC(NDS)-0833, 2021). A site's number counts its element's sites in the structure's order.", "At Au1 the isomer shift comes out as +2.06 mm/s.", "At Au2 the isomer shift comes out as +1.61 mm/s.", "At Au3 the isomer shift comes out as +1.56 mm/s.", "At Au3, a coarser mesh of k-points changes the quadrupole splitting by 0.09 mm/s.", "At Au3 the asymmetry is so near 1 that the quadrupole splitting and Vzz have no sign.", "At Au4 the isomer shift comes out as +1.92 mm/s.", "At Au4, a coarser mesh of k-points changes the quadrupole splitting by 0.09 mm/s.", "At Au5 the isomer shift comes out as +1.92 mm/s.", "At Au5, a coarser mesh of k-points changes the quadrupole splitting by 0.09 mm/s.", "By Löwdin's projections in the DFT code, Au1's d orbitals hold 9.64 electrons, and dxy + dx²−y² − (dxz + dyz)/2 − dz² is +0.04, with z along the axis of Vzz; Au2's d orbitals hold 9.66 electrons, and dxy + dx²−y² − (dxz + dyz)/2 − dz² is +0.03, with z along the axis of Vzz; Au5's d orbitals hold 9.65 electrons, and dxy + dx²−y² − (dxz + dyz)/2 − dz² is 0.00, with z along the axis of Vzz. These counts move charge from anions to cations, so they compare only between sites with like neighbours, and to about 0.03 electron. A positive imbalance makes Vzz more positive, but uneven p orbitals, which aren't counted, often outweigh it.", "The isomer shift is against a source in Pt, from the density at the nucleus by a straight line that is fitted to the measured shifts of 12 sites. It misses those by nearly a fifth of their range, so the shift isn't given as a value.", "The remaining notes are on the crystal's structure and ground state.", "Another structure of this formula, one built by analogy in space group Cmc2_1, lies 5 meV per atom below the crystal."]}, "run_times": {"this_property": ["r²SCAN single point with electric field gradients (30 atoms, 192 k-points): 3.7 min on 4 vCPUs (Intel Xeon).", "r²SCAN single point with electric field gradients on a coarser k-mesh as a check (30 atoms, 112 k-points): 2.4 min on 4 vCPUs (Intel Xeon).", "r²SCAN single point (30 atoms, 176 k-points): 46 s on 16 vCPUs (AMD EPYC).", "Together these used 37 vCPU-minutes."]}}